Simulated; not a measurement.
{"formula": "NbCoGe", "space_group": "Pnma", "property": "plasma frequency and Fermi velocity", "method": {"name": "r²SCAN", "program": "The DFT code and BoltzTraP2 26.3.1", "known_error": "In our tests on 28 metals, its plasma frequencies missed the measured ones by 13% in the median and were mostly too high, most of all in the magnets Fe and FeSn, at 1.7 and 2.6 times the measured."}, "notes": ["BoltzTraP2 interpolated the bands from 1314 irreducible k-points. The sums over the Fermi surface are at 300 K, without spin–orbit coupling. The plasma frequency is Drude's, unscreened. All electrons are taken to have one mean free path λ, which isn't calculated. Correlations that make electrons heavier are left out.", "These are the figures of the magnetic order that is given, and can change much with that order.", "The remaining notes are on the crystal's structure and ground state.", "A real form can lie above another if it is made at high pressure or temperature. DFT can also misrank two forms, as r²SCAN puts rutile above anatase, and hcp Co above bcc.", "r²SCAN puts the magnetic metals Cr, Fe and Co too low in energy beside many of their compounds, so one that has been made can seem unstable, most of all where that element is among its competing phases."], "caution": "The crystal's structure or ground state is in some doubt; see the notes after the results.", "values": {"plasma_frequency_eV": 1.53, "rms_fermi_velocity_1e5_m_per_s": 2.05, "resistivity_times_mean_free_path_1e-16_ohm_m2": 45.2, "lowest_plasma_frequency_eV": 1.31, "highest_plasma_frequency_eV": 1.78, "resistivity_times_mean_free_path_along_best_axis_1e-16_ohm_m2": 35.5, "resistivity_times_mean_free_path_along_worst_axis_1e-16_ohm_m2": 56.7}, "structure": {"cell": {"a": 6.321, "b": 3.736, "c": 7.104}, "sites": [["Nb", "4c", 0.0196, 0.25, 0.185], ["Co", "4c", 0.1389, 0.25, 0.5632], ["Ge", "4c", 0.2694, 0.25, 0.883]], "relaxed_in": "r²SCAN", "starting_structure": "a calculated one from the Materials Project"}, "ground_state": {"method": "r²SCAN", "program": "dft", "energy_above_hull_meV_per_atom": 93, "magnetic_order": "antiferromagnetic", "kind_of_order_is_decided_in_this_method": false}, "notes_on_the_results": {"notes": ["The plasma frequency is 1.78 eV along b, 1.45 along c and 1.31 along a, with a root mean square of 1.53. On their own k-mesh, these sums have 0.30 states per eV and atom at the Fermi level.", "The resistivity times λ is 35.5 × 10⁻¹⁶ Ω m² along b, 48.7 along c and 56.7 along a, with a harmonic mean of 45.2.", "The remaining notes are on the crystal's structure and ground state.", "The crystal lies 93 meV per atom above another structure of this formula, one built by analogy with a form of NbCoSn, in space group F-43m.", "The magnetic order is undecided, since the lowest states are too close to rank with confidence. DFT often gives a metal weak moments that the real one lacks, so this one's may not be real."]}, "run_times": {"this_property": ["r²SCAN single point with band energies, 11 runs (24 atoms, 256 k-points, spin-polarised): from 51 s (bands at 75 k-points) to 2.4 min (bands at 320 k-points) on 16 vCPUs (AMD EPYC), summing to 21 min.", "BoltzTraP2, band interpolation and Boltzmann transport, 4 runs (24 atoms): from 5 s (20 bands, 75 irreducible k-points) to 8 s (22 bands, 1,314 irreducible k-points) on 4 vCPUs (AMD EPYC), summing to 24 s.", "Together these used 5.5 vCPU-hours."]}}